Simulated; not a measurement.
{"formula": "InTi2Cl8", "space_group": "C2/m", "property": "relaxed structure and formation energy", "method": {"name": "r²SCAN+U+rVV10 (U = 1.4 eV on Ti)", "program": "dft", "known_error": "On oxides and halides with a U in our tests, it missed measured formation enthalpies by 0.03 eV per atom and volumes by 2% on average. Its competing phases and elements may have used any of our builds. Put on one zero, their energies agreed within 0.13 meV per atom in nine of ten, but about one magnetic run in fifty ended in another state."}, "notes": ["The hull is built from a list of measured and predicted phases of these elements, in the same method. Most of those were relaxed by a learned potential and then loosely by DFT, which in a few left the potential's cell as it was.", "The energies of the metals with a U, and of O₂, F₂ and Cl₂, each have a shift that is fitted to measured formation enthalpies.", "A label such as Cl1 counts that element's sites, in the structure's order.", "The formation energy is relative to fcc In, Ti's fitted energy and Cl₂'s fitted energy.", "Our list of phases has no other structure of this formula, so none was compared.", "Its gap is called direct or indirect in the zone of the magnetic cell, which is twice as large as the crystal's primitive cell and folds its bands.", "In our tests on five chlorides and bromides, the gap in r²SCAN with a U was up to 1.5 eV too narrow.", "r²SCAN+U+rVV10 can choose the wrong magnetic order, or give one to a crystal that really has none.", "A U can give moments to a compound with one d electron that really has none, as it does the metal SrVO₃, and VO₂, whose ions really pair."], "caution": "Some of these results are doubtful; see the notes after them.", "values": {"formation_energy_eV_per_atom": -1.538, "energy_above_hull_meV_per_atom": 181, "band_gap_eV": 0.22, "gap_is_direct": true, "least_direct_gap_eV": 0.22, "density_g_per_cm3": 2.48, "volume_Å3_per_atom": 30.04, "magnetic_order": "antiferromagnetic", "kind_of_order_is_decided_in_this_method": false, "net_moment_μB_per_formula_unit": 0.0, "dimensions_of_bonding": 1, "is_polar": false, "nearest_neighbours_Å": {"Ti–Cl": 2.21, "In–Cl": 3.11}, "neighbours": {"In": "6 Cl (4 at 3.11 and 2 at 3.24 Å) [4 more Cl at 3.86 Å]", "Ti": "4 Cl (1 at 2.21, 2 at 2.23 and 1 at 2.24 Å) [TiCl₄ tetrahedron, angles 98 to 114°]", "Cl1": "1 Ti at 2.24 Å and 1 In at 3.24 Å (Ti–Cl–In 157°)", "Cl2": "1 Ti at 2.21 Å", "Cl3": "1 Ti at 2.23 Å and 1 In at 3.11 Å (Ti–Cl–In 98°)"}, "lowest_mixture_of_other_formulas": [{"formula": "TiCl3", "space_group": "P-1", "share_of_atoms": 0.727, "formation_energy_eV_per_atom": -1.898, "structure_is_from": "the Materials Project"}, {"formula": "InCl3", "space_group": "C2/m", "share_of_atoms": 0.151, "formation_energy_eV_per_atom": -1.377, "structure_is_by_analogy": true}, {"formula": "In7Cl9", "space_group": "Pa-3", "share_of_atoms": 0.121, "formation_energy_eV_per_atom": -1.074, "structure_is_from": "the Materials Project"}], "energy_above_that_mixture_meV_per_atom": 181}, "structure": {"cell": {"a": 12.676, "b": 6.874, "c": 7.859, "beta": 105.18}, "sites": [["In", "2a", 0, 0, 0], ["Ti", "4i", 0.2116, 0, 0.6884], ["Cl", "4i", 0.1639, 0, 0.3928], ["Cl", "4i", 0.3903, 0, 0.8089], ["Cl", "8j", 0.1317, 0.2451, 0.7933]], "relaxed_in": "r²SCAN+U+rVV10 (U = 1.4 eV on Ti)", "before_relaxation": {"source": "a calculated one from the Alexandria database", "space_group": "C2/m", "cell": {"a": 13.695, "b": 8.283, "c": 7.619, "beta": 104.01}, "sites": [["In", "2a", 0, 0, 0], ["Ti", "4i", 0.2017, 0, 0.6801], ["Cl", "4i", 0.1734, 0, 0.3777], ["Cl", "4i", 0.3653, 0, 0.8025], ["Cl", "8j", 0.1265, 0.2103, 0.7768]]}}, "notes_on_the_results": {"notes": ["DFT reaches this structure both by itself and after a learned potential has taken the relaxation's first steps. No distortion of lower symmetry was looked for, except any that an order of spins or orbitals brings, so the crystal may be unstable against one.", "Through its 6 Cl, In shares edges with 2 Ti, and corners with 2 Ti. Through its 4 Cl, Ti shares an edge with 1 In, and a corner with 1 In.", "The strongest bonds, judged by their lengths, form chains, and the shortest contact between those is Cl–Cl at 3.50 Å.", "The magnetic order is undecided, since the lowest states are too close to rank with confidence.", "The gap depends on the order: in r²SCAN+U+rVV10 and on the same k-points, another state, with a net moment of 1.0 μB per formula unit, has no gap.", "Occupations of the d shells' natural orbitals, out of 1 for each spin, with U = 1.4 eV on Ti: Ti, majority 0.65, 0.25, 0.23 × 2, 0.16 and minority 0.22 × 2, 0.21, 0.14, 0.12.", "The electrons with a U may settle in several states, and this is the lowest that a search found in this cell."]}, "run_times": {"relaxation_and_ground_state": ["The learned potential PET-MAD, first guess at the structure, which DFT may not use (11 atoms): 20 s on 4 vCPUs (Intel Xeon).", "r²SCAN+U+rVV10 single point, 5 runs (11 atoms): from 22 s (98 k-points, light settings) to 26 s (24 k-points, spin-polarised) on 4 vCPUs (Intel Xeon), summing to 2.1 min.", "r²SCAN+U+rVV10 single point, 20 runs (spin-polarised, light settings): from 6 s (11 atoms, 98 k-points) to 37 s (22 atoms, 60 k-points) on 16 vCPUs, summing to 4.9 min.", "r²SCAN+U+rVV10 search for the lowest filling of the orbitals, 3 runs (spin-polarised, light settings): from 77 s (22 atoms, 6 k-points) to 9.8 min (11 atoms, 9 k-points) on 4 vCPUs (Intel Xeon), summing to 20 min.", "r²SCAN+U+rVV10 relaxation, 7 runs (spin-polarised): from 8 s (11 atoms, 48 k-points, 2 steps) to 92 s (22 atoms, 192 k-points, 2 steps) on 16 vCPUs, summing to 4.8 min.", "r²SCAN+U+rVV10 single point with band energies, 2 runs (22 atoms, 192 k-points, spin-polarised): 88 s (bands at 29 k-points) and 1.9 min (bands at 129 k-points) on 16 vCPUs (Intel Xeon).", "Together these used 5.0 vCPU-hours."]}}